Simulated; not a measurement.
{"formula": "Cs2S", "space_group": "P6_3/mmc", "property": "Bader charges", "method": {"name": "r²SCAN+rVV10, with Bader's analysis of the density", "program": "our DFT code", "known_error": "In our tests on over 100 crystals, our DFT code's and VASP's mean charges of an element differed by 0.01 e in the median, and by about 0.3 e at most, in perchlorates, where our DFT code's match a calculation with all the electrons."}, "notes": ["A Bader charge is not an oxidation state: in a salt it's usually smaller, and in an alloy it also counts how the atoms share the space.", "Our own script averages the atoms' charges, and gives any maximum of the density on a bond between two like atoms of a non-metal or metalloid to those atoms.", "The remaining notes are on the crystal's structure and ground state.", "A real form can lie above another if it is made at high pressure or temperature. DFT can also misrank two forms, as r²SCAN puts rutile above anatase, and hcp Co above bcc.", "The gap in r²SCAN+rVV10 is typically 20 to 30% too narrow, by our tests."], "structure": {"cell": {"a": 5.787, "c": 7.624}, "sites": [["Cs", "2a", 0, 0, 0], ["Cs", "2c", "1/3", "2/3", 0.25], ["S", "2d", "1/3", "2/3", 0.75]], "relaxed_in": "r²SCAN+rVV10", "starting_structure": "a calculated one from the Materials Project"}, "values": {"mean_charges_e": {"Cs": 0.74, "S": -1.48}, "mean_basin_volumes_Å3": {"Cs": 35.0, "S": 40.7}}, "ground_state": {"method": "r²SCAN+rVV10", "program": "our DFT code", "energy_above_hull_meV_per_atom": 34, "magnetic_order": "none"}, "notes_on_the_results": {"notes": ["The remaining notes are on the crystal's structure and ground state.", "The crystal lies 34 meV per atom above another structure of this formula, a measured one (COD 1525329) in space group Pnma."]}, "run_times": {"this_property": ["Our DFT code, r²SCAN+rVV10 single point with Bader charges (6 atoms, 245 k-points): 9 s on 4 vCPUs (AMD EPYC)."]}}